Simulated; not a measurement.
{"material": "AlN with La on 8.33% of the cation sites, stress-free", "wanted": "its permittivity, stiffness and piezoelectric constants", "series": ["AlN with 4 X on cation sites, in a cell of 48 formula units, stress-free: the element X changes", "AlN with n La on cation sites, in a cell of 48 formula units, stress-free: the number n changes", "Wurtzites with 4 La on cation sites, in a cell of 48 formula units, stress-free: the host changes", "AlN with 4 La on cation sites, in a cell of 48 formula units, stress-free: the dopants' arrangement changes"], "method": "Plane-wave PAW DFT in our DFT code, at 0 K, in a neutral periodic cell of 48 formula units, Al44La4N48, with a smooth cutoff centred at 570 eV (510 in HSE06). Structures were searched with the learned potential PET-MAD, and relaxed on the forces of r²SCAN+rVV10. The cations are in one fixed quasi-random arrangement. The cell's a and c are relaxed, and it keeps its hexagonal shape. Values in r²SCAN, PBEsol, LDA and HSE06 are each relaxed again in that functional, on its own lattice. Gaps are between the last filled and the first empty level on four k-points that include Γ, after a search for lower electronic states. Optical permittivities and Born charges are by perturbation theory, on k-points that our DFT code refines. The ions' harmonic response, the stiffness and the Berry phases are by finite differences on the k-point (¼, ¼, ¼), and in HSE06 on those four points.", "definitions": "Permittivities are relative and at fixed strain, stiffnesses are at fixed field, and piezoelectric constants are the proper ones. All are those of one domain, with no part from moving walls, hopping defects or a change of phase. Axis 3 is c, from a cation to the anion that it bonds along c, and the tensors are averaged about it. d33f = e33/C33 and e31f = e31 − e33·C13/C33 are a clamped film's, kt² = e33²/(e33² + ε₀·ε33·C33), and the sound speed is the longitudinal one at open circuit. The effective polar frequency is that at which one vibration with all the Born charges' strength would give the ions' part of the permittivity. The shifts are means along axis 3, for a field or a strain along it, and linearity is tested only there. Coordinations are Hoppe's effective ones.", "known_errors": ["Mean errors of r²SCAN+rVV10 against measurements at room temperature, with marks that were set beforehand: undoped wurtzites' stiffness, 5% on 15 values (mark 10%); undoped wurtzites' piezoelectric constants, 17% on 6 values (mark 20%); undoped wurtzites' static permittivity, 8% on 5 values (mark 15%); AlScN's stiffness, 5% on 14 values (mark 10%) and 8% on 6 changes with doping (mark 50%); AlScN's piezoelectric constants e, 10% on 11 values (mark 20%) and 22% on 2 changes with doping (mark 50%); AlScN's piezoelectric constants d, 13% on 7 values (mark 30%); d33 in wurtzite alloys other than AlScN, 57% on 4 values (mark 30%), which misses; their gain in d33, 37% on 6 changes with doping (mark 50%); AlN alloys' coupling, 36% on 7 values (mark 30%) and 65% on 2 changes with doping (mark 50%), which misses; AlN alloys' sound speed, 6% on 5 values (mark 7%) and 20% on 3 changes with doping (mark 50%); AlN alloys' static permittivity, 19% on 8 values (mark 20%); wurtzites' optical permittivity, 12% on 11 values (mark 10%) and 37% on 5 changes with doping (mark 50%), which misses.", "For AlN and its alloys alone, the sizes were off by these amounts: static permittivity −35 to +15% (9 values); constants e −13 to +24% (14 values); constants d −22 to +28% (9 values); coupling −4 to +94% (7 values); stiffness −16 to +14% (19 values); optical permittivity −6 to −3% (3 values).", "Most alloys' measured values are films' or resonators', and laboratories differ by up to about half, so that error may not all be the method's. Strained films, GaN's piezoelectric constants and hosts other than AlN, GaN and ZnO weren't checked against measurements.", "Against denser k-meshes, in three alloys, the semilocal permittivities, stiffnesses and e33 moved by 0.2% at most, and the shears' e by under 2%.", "In 8 polar cells VASP, along our DFT code's patterns of shifts, differed on average by 12.6% in the ions' part of ε33, 1.2% in e33 and 0.3% in C33.", "In 12 nitride alloys, the standard deviation between two or three quasi-random arrangements was 0 to 8% in e33, 1 to 12% in d33f and 0 to 5% in ε33."], "phases": {"wurtzite": {"static_permittivity_33": {"r²SCAN+rVV10": 11.33, "r²SCAN": 11.35, "PBEsol": 12.11, "LDA": 11.85, "HSE06": 11.18}, "static_permittivity_11": {"r²SCAN+rVV10": 9.44, "r²SCAN": 9.46, "PBEsol": 10.04, "LDA": 9.85, "HSE06": 9.28}, "optical_permittivity_33": {"r²SCAN+rVV10": 4.82, "r²SCAN": 4.8, "PBEsol": 5.28, "LDA": 5.19, "HSE06": 4.67}, "optical_permittivity_11": {"r²SCAN+rVV10": 4.67, "r²SCAN": 4.65, "PBEsol": 5.1, "LDA": 5.02, "HSE06": 4.53}, "e33_C_per_m2": {"r²SCAN+rVV10": 1.5, "r²SCAN": 1.45, "PBEsol": 1.61, "LDA": 1.68, "HSE06": 1.52}, "e31_C_per_m2": {"r²SCAN+rVV10": -0.59, "r²SCAN": -0.56, "PBEsol": -0.63, "LDA": -0.66, "HSE06": -0.59}, "e15_C_per_m2": {"r²SCAN+rVV10": -0.44, "r²SCAN": -0.42, "PBEsol": -0.47, "LDA": -0.5, "HSE06": -0.43}, "d33_pm_per_V": {"r²SCAN+rVV10": 6.2, "r²SCAN": 5.9, "PBEsol": 7.4, "LDA": 7.4, "HSE06": 6.3}, "d31_pm_per_V": {"r²SCAN+rVV10": -2.6, "r²SCAN": -2.5, "PBEsol": -3.2, "LDA": -3.2, "HSE06": -2.7}, "d15_pm_per_V": {"r²SCAN+rVV10": -4.5, "r²SCAN": -4.3, "PBEsol": -5.3, "LDA": -5.4, "HSE06": -4.3}, "d33f_pm_per_V": {"r²SCAN+rVV10": 4.46, "r²SCAN": 4.31, "PBEsol": 5.19, "LDA": 5.15, "HSE06": 4.53}, "e31f_C_per_m2": {"r²SCAN+rVV10": -1.07, "r²SCAN": -1.02, "PBEsol": -1.19, "LDA": -1.24, "HSE06": -1.09}, "thickness_coupling_kt2_percent": {"r²SCAN+rVV10": 6.3, "r²SCAN": 5.9, "PBEsol": 7.2, "LDA": 7.6, "HSE06": 6.5}, "C33_GPa": {"r²SCAN+rVV10": 337, "r²SCAN": 336, "PBEsol": 310, "LDA": 325, "HSE06": 335}, "C11_GPa": {"r²SCAN+rVV10": 337, "r²SCAN": 336, "PBEsol": 313, "LDA": 328, "HSE06": 338}, "C12_GPa": {"r²SCAN+rVV10": 137, "r²SCAN": 134, "PBEsol": 132, "LDA": 140, "HSE06": 136}, "C13_GPa": {"r²SCAN+rVV10": 109, "r²SCAN": 106, "PBEsol": 108, "LDA": 114, "HSE06": 110}, "C44_GPa": {"r²SCAN+rVV10": 98, "r²SCAN": 98, "PBEsol": 89, "LDA": 92, "HSE06": 99}, "sound_speed_along_c_km_per_s": {"r²SCAN+rVV10": 9.78, "r²SCAN": 9.77, "PBEsol": 9.45, "LDA": 9.58, "HSE06": 9.76}, "gap_eV": {"r²SCAN+rVV10": 3.4, "r²SCAN": 3.42, "PBEsol": 2.77, "LDA": 2.91, "HSE06": 4.25}, "lattice_constants_A": {"r²SCAN+rVV10": [3.179, 5.075], "r²SCAN": [3.184, 5.082], "PBEsol": [3.187, 5.077], "LDA": [3.162, 5.038], "HSE06": [3.181, 5.068]}, "what_explains_them_in_r²SCAN+rVV10": {"c_over_a": 1.596, "mean_u": 0.3828, "least_and_most_buckling_of_a_column_A": [0.36, 0.69], "volume_per_cation_site_A3": 22.21, "density_g_per_cm3": 3.761, "by_element": {"Al": {"coordination": 4.0, "bond_A": 1.904, "bader_charge_e": 2.49, "born_charge_11_33_e": [2.57, 2.72], "shift_against_N_pm_per_MV_per_cm": 0.26, "shift_against_N_pm_per_percent_of_strain": 0.87}, "La": {"coordination": 4.1, "bond_A": 2.314, "bader_charge_e": 1.81, "born_charge_11_33_e": [3.83, 3.86], "shift_against_N_pm_per_MV_per_cm": 0.34, "shift_against_N_pm_per_percent_of_strain": 2.07}, "N": {"coordination": 3.7, "bond_A": 1.908, "bader_charge_e": -2.43, "born_charge_11_33_e": [-2.68, -2.81]}}, "largest_shear_stress_that_the_held_shape_leaves_GPa": 1.0, "effective_polar_frequency_11_33_per_cm": [590, 532], "ions'_part_of_the_permittivity_33": {"linear": 6.5, "between fields of ±1 MV/cm": 6.49}, "with_the_ions_clamped": {"e33_C_per_m2": -0.54, "C33_GPa": 430}, "ions'_part_of_e33_C_per_m2": {"linear": 2.04, "between strains of ±0.5%": 2.04}}}}, "changes": {"from": "AlN, stress-free", "the wurtzite phase's static permittivity along c": {"r²SCAN+rVV10": 2.18, "r²SCAN": 2.18, "PBEsol": 2.32, "LDA": 2.32, "HSE06": 2.03, "methods_agree_on_the_sign": "yes"}, "the wurtzite phase's e33, in C/m²": {"r²SCAN+rVV10": -0.01, "r²SCAN": -0.01, "PBEsol": 0.02, "LDA": 0.04, "HSE06": -0.01, "methods_agree_on_the_sign": "too close to tell"}, "the wurtzite phase's d33 with its plane clamped, in pm/V": {"r²SCAN+rVV10": 0.54, "r²SCAN": 0.5, "PBEsol": 0.71, "LDA": 0.72, "HSE06": 0.51, "methods_agree_on_the_sign": "yes"}, "the wurtzite phase's thickness coupling kt², in %": {"r²SCAN+rVV10": -0.5, "r²SCAN": -0.5, "PBEsol": -0.4, "LDA": -0.3, "HSE06": -0.6, "methods_agree_on_the_sign": "yes"}, "the wurtzite phase's C33, in GPa": {"r²SCAN+rVV10": -47, "r²SCAN": -48, "PBEsol": -44, "LDA": -46, "HSE06": -46, "methods_agree_on_the_sign": "yes"}}, "r²SCAN+rVV10_structure_of_the_wurtzite_phase": {"cell_A": [[9.538, 0.0, 0.0], [0.0, 11.014, 0.0], [0.0, 0.0, 10.149]], "fractional_positions": {"Al": "0.9976 0.0036 0.0002; 0.1635 0.2514 0.9988; 0.0022 0.1676 0.2495; 0.1548 0.4153 0.2441; 0.9921 0.9983 0.4990; 0.1568 0.2534 0.4971; 0.9992 0.1669 0.7481; 0.1576 0.4193 0.7590; 0.9964 0.5016 0.0003; 0.1624 0.7501 0.0026; 0.0038 0.6689 0.2488; 0.1575 0.9168 0.2424; 0.9908 0.4976 0.5007; 0.1563 0.7559 0.4984; 0.0023 0.6647 0.7502; 0.1586 0.9151 0.7613; 0.3314 0.0009 0.9990; 0.5012 0.2450 0.0113; 0.3282 0.1754 0.2439; 0.5113 0.4052 0.2407; 0.5108 0.2427 0.4867; 0.3291 0.1577 0.7569; 0.3282 0.5046 0.0134; 0.4945 0.7538 0.9924; 0.3262 0.6839 0.2469; 0.5013 0.9225 0.2388; 0.5072 0.7554 0.5122; 0.3230 0.6749 0.7579; 0.5015 0.9166 0.7613; 0.6701 0.0015 0.9982; 0.8338 0.2494 0.9984; 0.6734 0.1614 0.2484; 0.8384 0.4086 0.2512; 0.6782 0.9932 0.4963; 0.8337 0.2472 0.4979; 0.6677 0.1539 0.7437; 0.8405 0.4144 0.7515; 0.6719 0.4967 0.0049; 0.8407 0.7548 0.9931; 0.8425 0.9222 0.2474; 0.6832 0.4957 0.5078; 0.8381 0.7503 0.5123; 0.6732 0.6696 0.7477; 0.8370 0.9174 0.7508", "La": "0.3369 0.0007 0.4959; 0.4975 0.4030 0.7563; 0.3325 0.5006 0.4825; 0.6648 0.6747 0.2539", "N": "0.0005 0.0081 0.1863; 0.1625 0.2525 0.1841; 0.9982 0.1620 0.4407; 0.1296 0.4055 0.4262; 0.0005 0.0019 0.6901; 0.1683 0.2513 0.6914; 0.9996 0.1679 0.9366; 0.1636 0.4178 0.9486; 0.9947 0.5035 0.1874; 0.1617 0.7513 0.1877; 0.9966 0.6623 0.4415; 0.1344 0.9089 0.4263; 0.9991 0.4987 0.6906; 0.1609 0.7558 0.6899; 0.0016 0.6650 0.9372; 0.1611 0.9164 0.9496; 0.3286 0.0061 0.1972; 0.5041 0.2388 0.1941; 0.3293 0.2041 0.4253; 0.5398 0.4030 0.4338; 0.3274 0.9917 0.7272; 0.4957 0.2062 0.6692; 0.3335 0.1711 0.9450; 0.4954 0.4162 0.9826; 0.3317 0.5048 0.2089; 0.4710 0.7684 0.1712; 0.3348 0.7085 0.4334; 0.5366 0.9017 0.4221; 0.3050 0.5156 0.7107; 0.4964 0.7516 0.7018; 0.3282 0.6689 0.9449; 0.5033 0.9214 0.9456; 0.6729 0.9991 0.1849; 0.8374 0.2454 0.1886; 0.6751 0.1564 0.4360; 0.8359 0.4117 0.4400; 0.6693 0.9899 0.6881; 0.8304 0.2477 0.6887; 0.6652 0.1685 0.9359; 0.8347 0.4141 0.9388; 0.6767 0.4759 0.1850; 0.8635 0.7671 0.1764; 0.6696 0.6639 0.4830; 0.8365 0.9105 0.4389; 0.6922 0.5075 0.6926; 0.8410 0.7537 0.6991; 0.6676 0.6670 0.9466; 0.8345 0.9211 0.9369"}}, "run_times": ["one phase's search with PET-MAD, and its r²SCAN+rVV10 relaxations in our DFT code (96 atoms): 164 s on 4 vCPUs (AMD EPYC).", "one phase's search with PET-MAD, and its r²SCAN+rVV10 relaxations in our DFT code (96 atoms): 126 s on 8 vCPUs (AMD EPYC).", "r²SCAN+rVV10 relaxations and responses to fields and strains, for 1 phase, in our DFT code (96 atoms): 939 s on 8 vCPUs (AMD EPYC).", "the phases relaxed again in r²SCAN, in our DFT code, with steps from PET-MAD (96 atoms): 39 s on 4 vCPUs (AMD EPYC).", "r²SCAN relaxations and responses to fields and strains, for 1 phase, in our DFT code (96 atoms): 557 s on 8 vCPUs (AMD EPYC).", "the phases relaxed again in PBEsol, in our DFT code, with steps from PET-MAD (96 atoms): 58 s on 4 vCPUs (AMD EPYC).", "PBEsol relaxations and responses to fields and strains, for 1 phase, in our DFT code (96 atoms): 470 s on 8 vCPUs (AMD EPYC).", "the phases relaxed again in LDA, in our DFT code, with steps from PET-MAD (96 atoms): 39 s on 4 vCPUs (AMD EPYC).", "LDA relaxations and responses to fields and strains, for 1 phase, in our DFT code (96 atoms): 412 s on 8 vCPUs (AMD EPYC).", "HSE06 relaxations and responses to fields and strains, for 1 phase, in our DFT code (96 atoms): 130 s on one H100."]}